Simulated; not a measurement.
{"formula": "K3CaHg2F9", "space_group": "P-3m1", "property": "band gap", "method": {"name": "HSE06, without phonons or spin–orbit coupling, but for the values that name the coupling", "program": "dft", "known_error": "In our tests on 150 semiconductors to which it gave 1 to 4 eV, HSE06 missed the measured gap by 0.3 eV on average, and was up to about 1 eV too narrow in ionic ones."}, "notes": ["The change that spin–orbit coupling makes to the gap is from HSE06 made self-consistent with it.", "In our tests on 16 gaps under 4 eV, HSE06 with the coupling was 0.2 eV narrower than measured on average, and it can be 1 eV narrower in an ionic crystal."], "structure": {"cell": {"a": 6.347, "c": 7.788}, "sites": [["K", "1a", 0, 0, 0], ["K", "2d", "1/3", "2/3", 0.2781], ["Ca", "1b", 0, 0, 0.5], ["Hg", "2d", "1/3", "2/3", 0.8211], ["F", "3e", 0.5, 0, 0], ["F", "6i", 0.1571, 0.8429, 0.6763]], "relaxed_in": "r²SCAN", "starting_structure": "a calculated one from the Alexandria database"}, "values": {"band_gap_eV": 3.96, "gap_type": "direct", "valence_top_at": "Γ", "conduction_bottom_at": "Γ", "least_direct_gap_eV": 3.96, "band_gap_with_spin_orbit_eV": 3.83, "least_direct_gap_with_spin_orbit_eV": 3.83}, "ground_state": {"method": "r²SCAN", "program": "dft", "energy_above_hull_meV_per_atom": 54, "band_gap_eV": 2.69, "band_gap_with_spin_orbit_eV": 2.56, "magnetic_order": "none"}, "notes_on_the_results": {"notes": ["The valence bands are as high at L, to within 0.01 eV."]}, "run_times": {"this_property": ["HSE06 single point with band energies, 2 runs (15 atoms): 20 s (18 k-points, bands at 1 k-point) and 41 s (36 k-points, bands at 3 k-points) on 16 vCPUs (Intel Xeon).", "HSE06+SOC single point with band energies (15 atoms, 18 k-points, bands at 1 k-point): 90 s on 16 vCPUs (Intel Xeon).", "Together these used 40 vCPU-minutes."]}}